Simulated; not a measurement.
{"material": "Pmmn Cu₃Sn(100) on Immm Ti₃B₄(001)", "family": "joints between two conductors", "design": {"substrate": "Ti3B4", "film": "Cu3Sn", "fit": 1}, "method": "One abrupt interface between two stoichiometric slabs in vacuum, at 0 K, with the film strained to the substrate. Indices are on the axes of each space group's standard setting. Each crystal was relaxed beforehand in r²SCAN+rVV10 in VASP. The learned potential PET-MAD ranked its faces and endings, and with D3 chose the arrangement, and but for magnetic metals and some other magnets set the film's thinning and inner displacements and each slab's far face, which DFT holds as they are. r²SCAN+rVV10 in our DFT code (PAW, 480 eV, dipole correction) relaxed up to 6 Å on each side of the interface, and the same atoms of each slab alone, for up to three pairs of endings. The values are those of the pair with the highest work of separation less the cost of its two cuts, which is the potential's less what the bare slabs gain in DFT.", "check_against_measurements": {"summary": "The works were compared with published values for 30 pairs. The 6 pairs of solid elements, whose values rest on estimated surface energies, were 0.27 J/m² off (root mean square), but the 24 of a metal on a carbide, nitride or boride, mostly measured as liquid drops and then raised by 28% (the median by which the solid metals' calculated surface energies exceed their liquids' measured surface tensions), were 1.3 J/m² too high on average, and their differences hardly beat predicting none (1.15 against 1.26 J/m²). The work functions of 41 faces, nearly all of elements, were 0.31 eV off, and 0.11 eV too low on average. Works between other compounds, and the distance, are unchecked. About a fifth of the library was added after this comparison: most of its magnets, ordered alloys and semimetals, every crystal of over 24 atoms, and those with Pr, Nd or a noble gas.", "properties": {"work of separation": {"bar": "missed, with an error in a change of 1.18 J/m², against a bar of 0.45 and 1.44 for predicting no change", "least_change_taken_as_resolved": "1.45 J/m²"}, "contact potential": {"bar": "missed, with an error in a change of 0.41 eV, against a bar of 0.30 and 0.82 for predicting no change", "least_change_taken_as_resolved": "0.45 eV"}}}, "warnings": ["Nothing tests how far the two crystals would react in time, or whether this interface could be grown. Other faces, endings or oxygen contents can give very different values."], "caution": "Some of these results are doubtful; see the notes after them.", "substrate": {"formula": "Ti3B4", "space_group": "Immm", "lattice_lengths_A": [3.033, 3.254, 13.715], "face": "(001)", "cells_in_the_ending": 1, "outer_planes_before_relaxing": "Ti, B at 0.7 Å, B at 1.7 Å, Ti at 2.5 Å", "on_the_relaxed_bare_face": "each element's outermost atom lies at a depth of 0.0 Å for Ti and 0.7 Å for B", "bare_work_function_eV": 3.82}, "film": {"formula": "Cu3Sn", "space_group": "Pmmn", "lattice_lengths_A": [4.282, 5.459, 4.757], "face": "(100)", "cells_in_the_ending": 1, "outer_planes_before_relaxing": "Cu₃Sn, Cu₃Sn at 2.1 Å", "on_the_relaxed_bare_face": "each element's outermost atom lies at a depth of 0.0 Å for Sn and 0.3 Å for Cu", "note": "The lattice lengths are the unstrained crystal's, and the bare levels the strained film's.", "bare_work_function_eV": 4.73}, "fit": "3 cells of Cu₃Sn(100) on 8 of Ti₃B₄(001), with [01-1] along [120], in 79.0 Å² and 184 atoms; the film is strained by +2.2% and −0.9% in the plane and −0.4% along its normal", "values": {"work_of_separation_J_per_m2": 3.08, "shortest_distance_across_A": 2.18, "contact_potential_eV": 0.91}, "standard_errors": {}, "definitions": {"work_of_separation_J_per_m2": "The energy to part the interface into two relaxed slabs, with the film still strained.", "shortest_distance_across_A": "The shortest distance between an atom of the substrate and one of the film.", "contact_potential_eV": "The film's work function less the substrate's, on the bare faces that join."}, "search": ["the learned potential PET-MAD, with D3's dispersion, relaxed 32 placings, and has a work of separation of 3.46 J/m² for this one", "Ti₃B₄ ends, before relaxing and in one cell of its face, in Ti, B at 0.7 Å, B at 1.7 Å, Ti at 2.5 Å", "Cu₃Sn ends, before relaxing and in one cell of its face, in Cu₃Sn, Cu₃Sn at 2.1 Å"], "other_endings": [], "bonding": "shortest distance across 2.18 Å (Cu–B, the film's atom first); contacts within 1.17 times their covalent radii and 0.7 Å of both atoms' shortest: Cu–B 7.6 per nm² at 2.18–2.34 Å, Cu–Ti 35.5 per nm² at 2.59–2.87 Å, Sn–Ti 11.4 per nm² at 2.84–3.30 Å", "structure": {"cell_A": [[3.033, 6.508, 0.0], [-9.1, 6.508, 0.0], [0.0, 0.0, 38.4]], "symbols": "Ti B B Ti B B Ti Ti B B Ti B B Ti Ti B B Ti B B Ti Ti B B Ti B B Ti Ti B B Ti B B Ti Ti B B Ti B B Ti Ti B B Ti B B Ti Ti B B Ti B B Ti Ti B B Ti B B Ti Ti B B Ti B B Ti Ti B B Ti B B Ti Ti B B Ti B B Ti Ti B B Ti B B Ti Ti B B Ti B B Ti Ti B B Ti B B Ti Ti B B Ti B B Ti Cu Cu Cu Sn Cu Cu Cu Sn Cu Cu Cu Sn Cu Cu Cu Sn Cu Cu Cu Sn Cu Cu Cu Sn Cu Cu Cu Sn Cu Cu Cu Sn Cu Cu Cu Sn Cu Cu Cu Sn Cu Cu Cu Sn Cu Cu Cu Sn Cu Cu Cu Sn Cu Cu Cu Sn Cu Cu Cu Sn Cu Cu Cu Sn Cu Cu Cu Sn Cu Cu Cu Sn", "substrate_atoms": 112, "positions_from_the_learned_potential_A": [[-6.07, 8.14, 6.72], [-4.55, 9.76, 7.38], [-3.04, 6.51, 8.31], [-4.55, 8.14, 9.18], [-3.03, 6.51, 10.08], [-4.55, 6.51, 10.99], [-3.03, 8.14, 11.71], [-4.55, 9.76, 13.48], [-6.07, 8.14, 14.2], [-4.55, 8.13, 15.12], [-6.07, 6.51, 15.99], [-4.55, 8.14, 16.88], [-3.04, 8.13, 17.76], [-4.6, 6.51, 18.52], [-6.07, 11.39, 6.72], [-7.59, 6.51, 7.38], [-3.04, 9.76, 8.31], [-4.55, 11.39, 9.18], [-3.03, 9.76, 10.08], [-4.55, 9.76, 10.99], [-6.07, 4.88, 11.71], [-7.58, 6.51, 13.48], [-6.07, 11.39, 14.2], [-4.55, 11.39, 15.1], [-6.07, 9.76, 16.01], [-4.55, 11.39, 16.87], [-6.06, 4.88, 17.69], [-4.56, 9.79, 18.49], [-3.04, 4.88, 6.72], [-1.52, 6.51, 7.38], [-0.0, 3.25, 8.31], [-1.52, 4.88, 9.18], [-0.0, 3.25, 10.08], [-1.52, 3.26, 10.99], [-0.0, 4.88, 11.71], [-1.52, 6.51, 13.48], [-3.03, 4.88, 14.2], [-1.51, 4.88, 15.13], [-3.03, 3.25, 16.0], [-1.51, 4.88, 16.92], [0.0, 4.88, 17.8], [-1.53, 3.2, 18.56], [-3.04, 8.14, 6.72], [-1.52, 9.76, 7.38], [-0.0, 6.51, 8.31], [-1.52, 8.14, 9.18], [-0.0, 6.51, 10.08], [-1.52, 6.51, 10.99], [-0.0, 8.14, 11.71], [-1.52, 9.76, 13.48], [-3.03, 8.13, 14.2], [-1.52, 8.13, 15.11], [-3.03, 6.51, 16.01], [-1.52, 8.13, 16.88], [0.01, 8.13, 17.72], [-1.48, 6.54, 18.55], [-6.07, 4.88, 6.72], [-4.55, 6.51, 7.38], [-3.04, 3.25, 8.31], [-4.55, 4.88, 9.18], [-3.03, 3.25, 10.08], [-4.55, 3.26, 10.99], [-3.03, 4.88, 11.71], [-4.55, 6.51, 13.48], [-6.07, 4.88, 14.19], [-4.55, 4.88, 15.11], [-3.03, 9.76, 15.99], [-4.55, 4.88, 16.87], [-3.04, 4.89, 17.76], [-1.53, 9.74, 18.49], [-0.0, 1.63, 6.72], [1.51, 3.25, 7.38], [-6.07, 6.51, 8.31], [-7.58, 8.14, 9.18], [-6.07, 6.51, 10.08], [-7.58, 6.51, 10.99], [-6.07, 8.14, 11.71], [-7.58, 9.76, 13.48], [0.0, 1.63, 14.2], [-7.58, 8.14, 15.12], [-9.1, 6.51, 16.0], [-7.58, 8.14, 16.89], [-6.08, 8.14, 17.77], [-7.56, 6.47, 18.52], [-0.0, 4.88, 6.72], [1.51, 6.51, 7.38], [-6.07, 9.76, 8.31], [1.51, 4.88, 9.18], [-6.07, 9.76, 10.08], [1.52, 3.26, 10.99], [-6.07, 11.39, 11.71], [1.52, 6.51, 13.48], [-0.0, 4.88, 14.21], [1.52, 4.88, 15.12], [-0.0, 3.26, 16.01], [1.52, 4.87, 16.9], [-6.06, 11.39, 17.77], [-7.57, 9.77, 18.56], [-0.0, 8.14, 6.72], [-1.52, 3.25, 7.38], [3.03, 6.51, 8.31], [-1.52, 1.63, 9.18], [3.03, 6.51, 10.08], [1.52, 6.51, 10.99], [-0.0, 1.63, 11.71], [-1.52, 3.25, 13.48], [-0.0, 8.13, 14.2], [-1.52, 1.63, 15.11], [0.0, 6.5, 16.01], [-1.51, 1.62, 16.88], [0.01, 1.64, 17.72], [1.55, 6.51, 18.5], [-2.75, 9.41, 31.34], [-0.53, 7.99, 31.35], [-1.17, 2.53, 31.36], [-3.35, 4.17, 31.68], [0.96, 7.8, 29.29], [-1.2, 9.39, 29.31], [-1.8, 3.89, 29.32], [-1.53, 6.63, 29.31], [-2.76, 9.4, 27.21], [-0.59, 7.97, 27.2], [-1.15, 2.55, 27.2], [-3.36, 4.17, 27.15], [0.93, 7.76, 25.09], [-1.3, 9.29, 25.1], [-1.71, 3.77, 25.06], [-1.48, 6.53, 25.07], [-2.85, 9.51, 22.92], [-0.54, 8.06, 23.06], [-1.04, 1.92, 22.95], [-3.34, 4.26, 23.04], [0.53, 7.64, 20.61], [-1.14, 9.36, 21.02], [-1.65, 3.46, 21.16], [-1.62, 6.43, 21.36], [-7.8, 7.24, 31.34], [-5.59, 5.82, 31.35], [-3.19, 6.87, 31.36], [-5.37, 8.51, 31.68], [-4.09, 5.63, 29.29], [-6.25, 7.22, 29.31], [-3.83, 8.23, 29.32], [-3.55, 10.97, 29.31], [-7.82, 7.23, 27.21], [-5.64, 5.8, 27.2], [-3.17, 6.89, 27.2], [-5.38, 8.51, 27.15], [-4.17, 5.77, 25.14], [-6.33, 7.26, 25.01], [-3.77, 8.35, 25.12], [-3.58, 11.0, 25.12], [-7.85, 7.24, 22.88], [-5.72, 5.76, 23.06], [-3.28, 7.0, 23.2], [-5.43, 8.52, 22.72], [-3.16, 4.86, 19.92], [-4.48, 6.58, 21.11], [-3.14, 8.29, 20.03], [-6.26, 4.67, 20.64], [-0.72, 5.07, 31.34], [1.49, 3.65, 31.35], [-5.21, 11.2, 31.36], [1.7, 6.34, 31.68], [-6.11, 9.97, 29.29], [0.82, 5.05, 29.31], [-5.85, 12.57, 29.32], [0.49, 2.3, 29.31], [-0.74, 5.06, 27.21], [1.44, 3.63, 27.2], [-5.2, 11.23, 27.2], [1.69, 6.34, 27.15], [-6.13, 10.06, 24.98], [0.79, 4.99, 25.09], [-5.82, 12.6, 24.94], [0.55, 2.32, 25.01], [-0.41, 4.37, 23.02], [-7.47, 9.86, 21.48], [-5.0, 11.15, 22.77], [1.72, 5.83, 22.65], [-6.02, 8.24, 20.07], [0.16, 4.93, 20.11], [-6.04, 11.4, 20.13], [0.12, 1.43, 20.49]], "relaxed_positions_A": [[-6.07, 8.14, 6.72], [-4.55, 9.76, 7.38], [-3.04, 6.51, 8.31], [-4.55, 8.14, 9.18], [-3.03, 6.51, 10.08], [-4.55, 6.51, 10.99], [-3.03, 8.14, 11.71], [-4.55, 9.76, 13.48], [-6.07, 8.13, 14.2], [-4.55, 8.13, 15.13], [-6.07, 6.51, 16.01], [-4.56, 8.13, 16.9], [-3.04, 8.13, 17.78], [-4.59, 6.5, 18.53], [-6.07, 11.39, 6.72], [-7.59, 6.51, 7.38], [-3.04, 9.76, 8.31], [-4.55, 11.39, 9.18], [-3.03, 9.76, 10.08], [-4.55, 9.76, 10.99], [-6.07, 4.88, 11.71], [-7.58, 6.51, 13.48], [-6.07, 11.39, 14.2], [-4.55, 11.39, 15.12], [-6.07, 9.76, 16.02], [-4.56, 11.39, 16.89], [-6.07, 4.88, 17.72], [-4.56, 9.78, 18.52], [-3.04, 4.88, 6.72], [-1.52, 6.51, 7.38], [-0.0, 3.25, 8.31], [-1.52, 4.88, 9.18], [-0.0, 3.25, 10.08], [-1.52, 3.26, 10.99], [0.0, 4.88, 11.71], [-1.52, 6.51, 13.48], [-3.03, 4.88, 14.21], [-1.52, 4.88, 15.13], [-3.04, 3.25, 16.02], [-1.51, 4.88, 16.9], [0.01, 4.88, 17.8], [-1.51, 3.24, 18.53], [-3.04, 8.14, 6.72], [-1.52, 9.76, 7.38], [-0.0, 6.51, 8.31], [-1.52, 8.14, 9.18], [-0.0, 6.51, 10.08], [-1.52, 6.51, 10.99], [0.0, 8.14, 11.71], [-1.52, 9.76, 13.48], [-3.03, 8.13, 14.21], [-1.52, 8.13, 15.13], [-3.04, 6.51, 16.02], [-1.52, 8.13, 16.9], [0.01, 8.13, 17.78], [-1.52, 6.51, 18.52], [-6.07, 4.88, 6.72], [-4.55, 6.51, 7.38], [-3.04, 3.25, 8.31], [-4.55, 4.88, 9.18], [-3.03, 3.25, 10.08], [-4.55, 3.26, 10.99], [-3.03, 4.88, 11.71], [-4.55, 6.51, 13.48], [-6.07, 4.88, 14.2], [-4.55, 4.88, 15.12], [-3.04, 9.76, 16.02], [-4.55, 4.88, 16.88], [-3.04, 4.88, 17.78], [-1.54, 9.77, 18.52], [-0.0, 1.63, 6.72], [1.51, 3.25, 7.38], [-6.07, 6.51, 8.31], [-7.58, 8.14, 9.18], [-6.07, 6.51, 10.08], [-7.58, 6.51, 10.99], [-6.07, 8.14, 11.71], [-7.58, 9.76, 13.48], [0.0, 1.63, 14.2], [-7.58, 8.14, 15.12], [-9.1, 6.5, 16.01], [-7.58, 8.13, 16.9], [-6.08, 8.13, 17.8], [-7.58, 6.48, 18.53], [-0.0, 4.88, 6.72], [1.51, 6.51, 7.38], [-6.07, 9.76, 8.31], [1.51, 4.88, 9.18], [-6.07, 9.76, 10.08], [1.52, 3.26, 10.99], [-6.07, 11.39, 11.71], [1.52, 6.51, 13.48], [-0.0, 4.88, 14.21], [1.52, 4.88, 15.13], [0.0, 3.25, 16.02], [1.52, 4.87, 16.9], [-6.07, 11.38, 17.78], [-7.58, 9.75, 18.55], [-0.0, 8.14, 6.72], [-1.52, 3.25, 7.38], [3.03, 6.51, 8.31], [-1.52, 1.63, 9.18], [3.03, 6.51, 10.08], [1.52, 6.51, 10.99], [0.0, 1.63, 11.71], [-1.52, 3.25, 13.48], [-0.0, 8.13, 14.2], [-1.52, 1.63, 15.12], [0.01, 6.5, 16.02], [-1.51, 1.62, 16.88], [0.01, 1.63, 17.74], [1.54, 6.49, 18.5], [-2.72, 9.46, 31.51], [-0.51, 8.03, 31.52], [-1.15, 2.57, 31.53], [-3.33, 4.22, 31.85], [0.99, 7.84, 29.46], [-1.18, 9.43, 29.48], [-1.78, 3.94, 29.48], [-1.51, 6.68, 29.48], [-2.74, 9.45, 27.38], [-0.56, 8.01, 27.37], [-1.13, 2.6, 27.36], [-3.34, 4.22, 27.32], [0.93, 7.8, 25.21], [-1.25, 9.34, 25.25], [-1.69, 3.82, 25.18], [-1.46, 6.56, 25.19], [-2.87, 9.61, 23.12], [-0.65, 8.15, 23.17], [-1.07, 1.87, 23.06], [-3.29, 4.32, 23.12], [0.12, 8.08, 19.98], [-1.34, 9.56, 21.16], [-1.69, 3.36, 21.2], [-1.49, 6.49, 21.36], [-7.78, 7.29, 31.51], [-5.57, 5.86, 31.52], [-3.17, 6.91, 31.53], [-5.35, 8.55, 31.85], [-4.07, 5.67, 29.46], [-6.23, 7.27, 29.48], [-3.8, 8.28, 29.48], [-3.53, 11.02, 29.48], [-7.8, 7.28, 27.38], [-5.62, 5.84, 27.37], [-3.15, 6.94, 27.36], [-5.36, 8.56, 27.32], [-4.13, 5.81, 25.25], [-6.29, 7.31, 25.13], [-3.75, 8.35, 25.23], [-3.52, 11.04, 25.28], [-7.85, 7.29, 23.0], [-5.68, 5.84, 23.16], [-3.19, 7.07, 23.23], [-5.41, 8.55, 22.72], [-3.07, 4.87, 19.95], [-4.45, 6.54, 21.15], [-3.11, 8.22, 20.01], [-6.36, 4.76, 20.7], [-0.7, 5.12, 31.51], [1.51, 3.69, 31.52], [-5.19, 11.25, 31.53], [1.73, 6.39, 31.85], [-6.09, 10.01, 29.46], [0.85, 5.1, 29.48], [-5.83, 12.61, 29.48], [0.51, 2.34, 29.48], [-0.72, 5.11, 27.38], [1.46, 3.68, 27.37], [-5.17, 11.28, 27.36], [1.72, 6.39, 27.32], [-6.11, 10.08, 25.13], [0.79, 5.0, 25.23], [-5.79, 12.6, 25.11], [0.55, 2.32, 25.15], [-0.36, 4.28, 23.06], [-7.52, 9.81, 21.42], [-4.92, 11.2, 22.98], [1.78, 5.75, 22.83], [-6.03, 8.2, 20.08], [0.1, 4.86, 20.09], [-6.1, 11.4, 20.13], [-0.03, 1.4, 20.53]], "largest_force_eV_per_A": 0.045}, "notes_on_the_results": {"warnings": ["The joined cell has rearranged, moving an atom of Cu in Cu₃Sn by 2.1 Å, and another search could end elsewhere."]}, "run_times": ["structure search with the learned potential PET-MAD and D3 (184 atoms): 460 s on 16 vCPUs (AMD EPYC).", "r²SCAN+rVV10 relaxation of a slab in our DFT code, 3 runs (72 to 184 atoms): 100 to 529 s each on 16 vCPUs (Intel Xeon).", "r²SCAN+rVV10 single point of a slab in our DFT code (184 atoms): 340 s on 60 vCPUs (AMD EPYC).", "r²SCAN+rVV10 single point of a slab in our DFT code, 2 runs (72 to 112 atoms): 200 to 293 s each on 16 vCPUs (AMD EPYC, Intel Xeon)."]}